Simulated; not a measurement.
{"formula": "Cs3Sn2Cl7", "space_group": "I4/mmm", "property": "Mössbauer parameters", "of": {"nucleus": "119Sn"}, "method": {"name": "r²SCAN+rVV10", "program": "dft", "known_error": "In our tests its isomer shifts missed 27 measured ones by 0.12 mm/s on average, and its splittings were typically a quarter off, and too large for tin(II)."}, "notes": ["The parameters are for atoms at rest. Velocities are for the γ ray of 23.87 keV. The splitting has the sign of eQVzz, for the excited level's tabulated quadrupole moment Q of −132 mb (Stone, IAEA, INDC(NDS)-0833, 2021).", "The isomer shift is against CaSnO₃ or SnO₂, from the density at the nucleus by a straight line that is fitted to the measured shifts of 27 sites. How well it ranks similar crystals hasn't been tested.", "Spin–orbit coupling is left out, which can move the gradients at and beside Sn. In our tests it moved some heavy elements' by next to nothing, and Bi's in Bi₂Se₃ by over half.", "The remaining notes are on the crystal's structure and ground state.", "The gap of a halide in r²SCAN+rVV10 is typically 25 to 35% too narrow, by our tests.", "With spin–orbit coupling a gap in r²SCAN+rVV10 is usually too narrow, so it needn't be nearer the real one than the gap without."], "values": {"sites": {"Sn": {"isomer_shift_mm_per_s": 4.23, "quadrupole_splitting_mm_per_s": 0.05, "Vzz_1e21_V_per_m2": -0.63, "asymmetry": 0, "Vzz_axis": "along c (towards a neighbouring Cl)"}}}, "structure": {"cell": {"a": 5.513, "c": 28.03}, "sites": [["Cs", "2a", 0, 0, 0], ["Cs", "4e", 0, 0, 0.1806], ["Sn", "4e", 0, 0, 0.4], ["Cl", "2b", 0, 0, 0.5], ["Cl", "4e", 0, 0, 0.3014], ["Cl", "8g", 0, 0.5, 0.0959]], "relaxed_in": "r²SCAN+rVV10", "starting_structure": "a calculated one from the Alexandria database"}, "ground_state": {"method": "r²SCAN+rVV10", "program": "dft", "energy_above_hull_meV_per_atom": 26, "magnetic_order": "none"}, "notes_on_the_results": {"notes": ["By Löwdin's projections, Sn's valence shell holds 1.89 s and 1.41 p electrons, of which the p orbital along the axis of Vzz holds 0.47 electrons, and the two across it 0.47 each on average. These counts move charge from anions to cations, so they compare only between sites with like neighbours, and to about 0.03 electron. In our tests an imbalance of under 0.2 electron followed the gradient poorly. In a few test crystals an s electron was worth about +3.6 mm/s of shift, and a p electron −0.4."]}, "run_times": {"this_property": ["r²SCAN+rVV10 single point with electric field gradients (12 atoms, 100 k-points): 22 s on 4 vCPUs (Intel Xeon).", "r²SCAN+rVV10 single point (12 atoms, 100 k-points): 30 s on 4 vCPUs (Intel Xeon).", "Together these used 3.5 vCPU-minutes."]}}